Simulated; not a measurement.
{"formula": "CsBeScTe3", "space_group": "Cmcm", "property": "spin–orbit splittings at the band edges", "method": {"name": "r²SCAN with spin–orbit coupling", "program": "dft", "known_error": "In our tests on 11 semiconductors with no atom heavier than tellurium, r²SCAN's split-off energies were typically 5% under the measured ones (in Carrier and Wei, arXiv:cond-mat/0403409), while its gaps are usually too narrow, and its spin splittings have had only one test against measurement (Sakano et al., arXiv:1205.3005)."}, "notes": ["The bands, and so the gap, were made self-consistent with spin–orbit coupling, with no atom moved.", "The crystal has an inversion, which with time reversal keeps every level twofold, so no band's spins are split.", "Coordinates of k are in the reciprocal axes of the conventional cell.", "The remaining notes are on the crystal's structure and ground state.", "Without spin–orbit coupling, a narrow gap in r²SCAN+rVV10 of a compound of Sb, Te, Hg or Tl can be too wide as well as too narrow.", "With spin–orbit coupling a gap in r²SCAN+rVV10 is usually too narrow, so it needn't be nearer the real one than the gap without."], "structure": {"cell": {"a": 4.149, "b": 16.803, "c": 11.096}, "sites": [["Cs", "4c", 0, 0.2588, 0.25], ["Be", "4c", 0, 0.5378, 0.25], ["Sc", "4a", 0, 0, 0], ["Te", "4c", 0, 0.9478, 0.25], ["Te", "8f", 0, 0.3847, 0.5621]], "relaxed_in": "r²SCAN+rVV10", "starting_structure": "a calculated one from the Open Quantum Materials Database"}, "values": {"r²SCAN_gap_without_the_coupling_eV": 1.2, "r²SCAN_gap_with_the_coupling_eV": 1.0, "valence_top_at": "Γ", "conduction_bottom_at": "zone-boundary point k = (0, 1, 0)", "valence_spin_splitting_meV": 0, "valence_spin_splitting_coefficient_α_eV_Å": 0, "conduction_spin_splitting_meV": 0, "conduction_spin_splitting_coefficient_α_eV_Å": 0}, "ground_state": {"method": "r²SCAN+rVV10", "program": "dft", "energy_above_hull_meV_per_atom": 0, "magnetic_order": "none"}, "notes_on_the_results": {"notes": ["Without the coupling, neither edge is a threefold level that lies clear of the other bands, so no split-off energy is given."]}, "run_times": {"this_property": ["r²SCAN single point, 2 runs (12 atoms): 8 s (24 k-points) and 33 s (120 k-points) on 4 vCPUs.", "r²SCAN single point with band energies (12 atoms, 24 k-points, bands at 49 k-points): 7 s on 16 vCPUs (AMD EPYC).", "r²SCAN single point with band energies (12 atoms, 24 k-points, bands at 8 k-points): 21 s on 4 vCPUs (Intel Xeon).", "r²SCAN+SOC single point with band energies (12 atoms, 24 k-points, with a search for the band edges over many further k-points): 30 s on 16 vCPUs (Intel Xeon).", "Together these used 14 vCPU-minutes."]}}